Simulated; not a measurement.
{"reaction": "[Ni(CH₂N₅)₂(H₂O)₄] ⇌ [Ni(CH₂N₅)₂(OH)(H₂O)₃]⁻ + H⁺", "what": "Loss of a proton from Ni(II) with 2 × 5-aminotetrazolate, at a net charge of 0", "ligand": {"name": "5-aminotetrazolate", "as_a_neutral_molecule": "CH₃N₅", "SMILES_without_its_movable_protons,_and_with_its_donors_numbered": "Nc1[n-:1][n:2][n:3][n:4]1"}, "about": "An equilibrium in water at 25 °C and infinite dilution, of the sort that decides what wet etches, cleans and polishes dissolve and keep in solution. A complex here has one central atom, and is given in its lowest form found, with whatever number of bound waters that has. Ions and ligands are crossed to fill series, so many of these species would really precipitate, polymerise or react further, or form too slowly to be seen, and none of that is considered.", "series": ["Loss of a proton from M(II) with 2 × 5-aminotetrazolate, at a net charge of 0", "Loss of a proton from Ni(II) with 2 × L, at a net charge of 0", "Loss of a proton from Ni(II) with n × 5-aminotetrazolate, at a net charge of +2 − n", "Loss of a proton from Ni(II) with 2 × 5-aminotetrazolate, at a net charge of q"], "method": {"solvent": "There are two models of the water, both inside a continuum. The fuller one gives each solute 12 explicit outer waters, beyond any that are bound to its centre. The other has no outer waters. The continuum has no hydrogen bonds, and hydrates small or highly charged ions too weakly, so without outer waters a reaction that neutralises charge is often too favourable by many powers of ten.", "structures": "The learned potential OrbMol-v2, with a cheap continuum and corrections from DFT, searched the number of bound waters, the donors, the protons' places, the shape and the conformation. The lowest forms were then relaxed in B3LYP-D4 by PySCF, in C-PCM water with SMD's radii, with def2-SVP on H to F, def2-TZVP on heavier atoms (less the main groups' f functions), and diffuse functions on N, chalcogens and halogens. They were ranked by their free energy in ωB97M-V, the main method, less 8 kJ/mol for each bound water, which is our estimate of its gain from outer waters. The lowest was given outer waters, as were any close second and any likely form with one or two more bound waters, which may last only among outer ones. The lowest of those was then taken, by that method and the potential's vibrations, or by DFT's own where those were in doubt. It's used in every method. The model with no outer waters uses the form from which that cluster was begun, which needn't be its own lowest. Except under its clusters, a species is described below as it is with no outer waters.", "outer_waters": "The learned potential searched about 250 arrangements of the outer waters on that form, and B3LYP-D4 relaxed the whole of the likeliest cluster in which the solute keeps its protons and ligands. Its vibrations are from one-sided differences of DFT's forces, less the potential's estimate of their anharmonic error. A solute X has the chemical potential of X(H₂O)₁₂, less that of (H₂O)₁₂ at a twelfth of the liquid's concentration. One minimum so stands for the liquid's many arrangements. Bound waters may come off as it relaxes, which leaves more than 12 outer ones, and those further ones are subtracted at water's own chemical potential. The solute's conformation isn't searched again among the waters, so it may keep an inner hydrogen bond that they would really open. A free ligand, or an ion with only water's ligands, usually has the mean of two or three independent searches. Any CCSD(T) value with outer waters is ωB97M-V's, plus what CCSD(T) changes in the reaction without them, in which each proton is for this counted as H₃O⁺ less H₂O. There is none if a species has another form among the waters.", "free_energies": "All methods share the terms for nuclear motion: a rigid rotor with B3LYP-D4's unscaled harmonic vibrations, from differences of its forces, with Grimme's free-rotor entropy for modes under about 100 cm⁻¹. Small imaginary wavenumbers, which waters' nearly free turns often give, count as real. The terms include the spin's multiplicity and the symmetry number, which for a complex and its clusters is that of its donors on the nearest ideal polyhedron, halved if it's chiral and its ligand isn't. A linear complex has the whole molecule's, if that is larger. Other forms, conformers and orbital degeneracy aren't counted. Solutes are at 1 mol/L, and water is the pure liquid.", "stand_ins": "So it searched again, with a closed-shell element standing in for the centre, for the forms and outer waters of [Ni(CH₂N₅)₂(OH)(H₂O)₃]⁻. DFT relaxed both results with the real element, and the second was taken if it was clearly lower or a new form.", "energies": "Final energies are single points by PySCF, in the def2-TZVPD basis with density fitting, in SMD's continuum of water at 25 °C, with SMD18's radii for Br and I and at least 2 Å for each metal. Elements past Kr have def2's scalar-relativistic core potentials, and there is no other relativity, no spin–orbit coupling and no counterpoise correction. The second continuum is C-PCM, with 1.2 times the van der Waals radii (1.32 Å for H, and at least 2.4 Å for metals) and no surface tensions. The values in a vacuum are on the same structures. There most ions with two or more negative charges don't bind their last electrons, which only the basis holds in. Open shells are unrestricted. Several fillings of the centre's open shell were tried where its levels lie close. ", "water": "With outer waters, a water molecule's chemical potential is the step from (H₂O)₁₂ to (H₂O)₁₃, by the means of about 16 searches of each. Without them, it's that of one molecule in the continuum, at 55.34 mol/L.", "protons": "With outer waters, the proton's chemical potential is calculated, as the step from (H₂O)₁₂ to H⁺(H₂O)₁₂. Without them it isn't calculated: its hydration free energy is −1112.5 kJ/mol, which Tissandier and colleagues derived from measurements (as given by Kelly, Cramer and Truhlar, J. Phys. Chem. B 111, 408).", "properties": "Charges, spins and Wiberg's bond orders are of ωB97M-V's orbitals in SMD, in intrinsic atomic orbitals that are built on the free atoms' Hartree–Fock orbitals. The frontier levels are that calculation's too, where the lowest empty one is often a diffuse state, and the dipole is about the centre of mass.", "tests": "Of 464 species that were searched again with twice the starts, 13 came out over 14 kJ/mol lower with outer waters, which is 2.5 powers of ten in a constant, and 13 as much higher. The largest fall was 25 kJ/mol. Of 925 searches of outer waters on ions that had several, 1 ended over 25 kJ/mol above their middle one, or the lower of two. Such a stray is left out, but wouldn't be noticed in a complex with a ligand, which nearly always has only one. In 189 reactions with no outer waters, ωB97M-V/def2-QZVPPD was 2.9 kJ/mol from the main method on average (4.2% of their free energies' mean size). In 189 reactions with no outer waters, ωB97M-V by Psi4 was 0.9 kJ/mol from the main method on average (1.3% of their free energies' mean size).", "runs": "The runs below include those on rival forms, whose warnings needn't apply to the forms that are used."}, "results": [{"model": "with 12 outer waters", "equation": "[Ni(CH₂N₅)₂(H₂O)₄] ⇌ [Ni(CH₂N₅)₂(OH)(H₂O)₃]⁻ + H⁺", "known_error": "Against 183 pKa values of complexes and oxoacids that were measured, or follow from measured constants, ωB97M-V's values with 12 outer waters were 1.6 powers of ten off on average (26% of their mean size), with a mean error of −0.3. The other methods' average misses were: PBE0-D3(BJ) 2.2, r²SCAN-D4 2.6, CCSD(T) 2.1 (on 81). Between like-charged cases that differ only in the ion or the ligand, the 1548 changes were off by 55% of their measured mean size, and 90% of the 1221 of a power of ten or more had the right sign. Within one oxidation state, the 563 changes were off by 80% of their measured mean size, and 85% of the 362 of a power of ten or more had the right sign. The check of ωB97M-V, whose marks were 2 powers of ten, 50% and 85%, was missed. For the 50 with this case's charges, the mean error was −1.0, with a standard deviation of 2.2. For the 4 with this ion, the mean error was +0.1. Too few have this ligand to give an error for those.", "scatter": "Independent searches of one solute's outer waters scatter by about 6 kJ/mol, which here is a standard deviation of about 1.4 in the value.", "pKa": {"ωB97M-V": 9.5, "PBE0-D3(BJ)": 9.6, "r²SCAN-D4": 8.5}, "agreement": "The 3 methods agree in sign, and span 1.1, or 12% of ωB97M-V's value. They share the structures and the model of the water, whose errors aren't in that spread."}, {"model": "with no outer waters", "equation": "[Ni(CH₂N₅)₂(H₂O)₄] ⇌ [Ni(CH₂N₅)₂(OH)(H₂O)₃]⁻ + H⁺", "known_error": "Against 184 pKa values of complexes and oxoacids that were measured, or follow from measured constants, ωB97M-V's values with no outer waters were 3.7 powers of ten off on average (61% of their mean size), with a mean error of −1.6. The other methods' average misses were: PBE0-D3(BJ) 3.7, r²SCAN-D4 3.6, LC-ωPBE-D3(BJ) 3.8, CCSD(T) 4.3 (on 98). Between like-charged cases that differ only in the ion or the ligand, the 1583 changes were off by 91% of their measured mean size, and 87% of the 1256 of a power of ten or more had the right sign. Within one oxidation state, the 564 changes were off by 118% of their measured mean size, and 85% of the 363 of a power of ten or more had the right sign. The check of ωB97M-V, whose marks were 2 powers of ten, 50% and 85%, was missed. For the 51 with this case's charges, the mean error was −1.4, with a standard deviation of 3.9. For the 4 with this ion, the mean error was +0.1. Too few have this ligand to give an error for those.", "pKa": {"ωB97M-V": 13.5, "PBE0-D3(BJ)": 15.2, "r²SCAN-D4": 14.1, "LC-ωPBE-D3(BJ)": 15.8}, "agreement": "The 4 methods agree in sign, and span 2.3, or 17% of ωB97M-V's value. They share the structures and the model of the water, whose errors aren't in that spread.", "in_another_continuum": {"ωB97M-V in C-PCM": 12.0}}], "free_energy's_parts_kJ_per_mol": {"ωB97M-V energy in a vacuum": 1336.4, "ωB97M-V SMD solvation": -101.2, "the protons' cited hydration": -1112.5, "B3LYP-D4 nuclear motion, with spin and symmetry": -45.4, "total with no outer waters": 77.2, "ωB97M-V change to the model with outer waters": -22.8, "total with 12 outer waters": 54.4}, "species": [{"species": "[Ni(CH₂N₅)₂(H₂O)₄]", "spin": "triplet", "spins_tried": ["triplet", "singlet"], "ωB97M-V_⟨S²⟩": 2.004, "coordination_number": 6, "shape": "octahedral", "opposite_each_other": ["H₂O and H₂O", "H₂O and ring N (like atom 1) of CH₂N₅", "H₂O and ring N (like atom 2) of CH₂N₅"], "bonds_to_the_centre": [{"donor": "ring N (like atom 1) of CH₂N₅", "B3LYP-D4_lengths_Å": [2.036], "ωB97M-V_bond_orders": [0.25]}, {"donor": "ring N (like atom 2) of CH₂N₅", "B3LYP-D4_lengths_Å": [2.054], "ωB97M-V_bond_orders": [0.23]}, {"donor": "H₂O", "B3LYP-D4_lengths_Å": [2.123, 2.127, 2.13, 2.131], "ωB97M-V_bond_orders": [0.15, 0.14, 0.14, 0.15]}], "ωB97M-V_charges_e": {"Ni": 1.35, "CH₂N₅, on average": -0.79, "H₂O, on average": 0.06}, "ωB97M-V_spin_on_the_centre": 1.75, "most_positive_proton": {"on": "O", "ωB97M-V_charge_e": 0.431, "B3LYP-D4_bond_length_Å": 0.971}, "ωB97M-V_levels_eV": {"highest filled": -8.691, "lowest empty": 0.696}, "ωB97M-V_dipole_D": 11.9, "ωB97M-V_SMD_solvation_energy_kJ_per_mol": -175.0, "B3LYP-D4_zero_point_energy_kJ_per_mol": 543.6, "symmetry_number": 1, "searched": {"relaxations by the learned potential": 1848, "constitutions ranked by DFT": 189, "forms that DFT began to relax": 37}, "other_forms": [{"form": "[Ni(CH₂N₅)₂(H₂O)₄]", "spin": "triplet", "shape": "octahedral", "donors": {"ring N (like atom 1) of CH₂N₅": 2, "H₂O": 4}, "free_energy_above_it_with_no_outer_waters_kJ_per_mol": {"ωB97M-V": -0.3, "PBE0-D3(BJ)": 0.4, "r²SCAN-D4": 4.3, "LC-ωPBE-D3(BJ)": 0.0}}], "B3LYP-D4_harmonic_wavenumbers_cm⁻¹": "19 45 51 63 77 82 91 112 126 128 140 147 156 171 187 192 208 220 228 281 296 299 314 319 327 348 368 381 428 442 456 462 479 556 564 572 586 590 709 736 750 754 761 783 810 839 864 1050 1059 1100 1110 1135 1146 1165 1189 1194 1240 1301 1316 1471 1491 1543 1551 1581 1586 1588 1603 1613 1618 3376 3414 3421 3549 3586 3652 3743 3751 3775 3796 3818 3826", "B3LYP-D4_atoms_Å": "Ni 0.000 0.000 0.000; N 2.819 1.326 4.317; C 1.744 1.254 3.464; N 1.770 0.671 2.258; N 0.544 0.902 1.763; N -0.182 1.572 2.610; N 0.545 1.819 3.705; H 3.520 0.601 4.190; H 2.580 1.483 5.293; N -2.772 0.036 1.999; C -2.268 -1.215 1.671; N -1.160 -1.388 0.934; N -1.023 -2.717 0.780; N -2.014 -3.308 1.381; N -2.821 -2.396 1.959; H -3.622 -0.017 2.557; H -2.076 0.648 2.444; O -0.318 -0.938 -1.886; O 1.766 -1.171 0.230; O 1.119 1.444 -1.088; O -1.725 1.187 -0.347; H -1.107 -0.582 -2.326; H -0.503 -1.885 -1.772; H 2.139 -0.741 1.037; H 1.529 -2.074 0.498; H 1.564 1.072 -1.867; H 1.828 1.849 -0.562; H -1.546 2.138 -0.269; H -2.370 0.982 0.372", "forms_compared_with_outer_waters": {"about": "Each is from its own search, and as DFT left it. Their free energies are by ωB97M-V and the learned potential's vibrations, and are unsure by about 10 kJ/mol. ", "forms": [{"form": "[Ni(CH₂N₅)₂(H₂O)₄]", "spin": "triplet", "shape": "octahedral", "donors": {"ring N (like atom 2) of CH₂N₅": 1, "ring N (like atom 1) of CH₂N₅": 1, "H₂O": 4}, "free_energy_kJ_per_mol": 0}, {"form": "[Ni(CH₂N₅)₂(H₂O)₄]", "spin": "triplet", "shape": "octahedral", "donors": {"ring N (like atom 1) of CH₂N₅": 2, "H₂O": 4}, "free_energy_kJ_per_mol": 1}]}, "its_clusters_with_outer_waters": [{"hydrogen_bonds_given_to_the_outer_waters": 8, "hydrogen_bonds_taken_from_them": 9, "ωB97M-V_charge_on_them_e": -0.15, "B3LYP-D4_bonds_to_the_centre_Å": {"ring N (like atom 1) of CH₂N₅": [2.067], "ring N (like atom 2) of CH₂N₅": [2.085], "H₂O": [2.104, 2.138, 2.14, 2.149]}, "ωB97M-V_chemical_potential_less_that_with_no_outer_waters_kJ_per_mol": -6.7}], "the_first_cluster's_B3LYP-D4_atoms_Å": "Ni 0.000 0.000 0.000; N 1.527 3.637 3.690; C 1.255 2.428 3.123; N 0.831 2.248 1.863; N 0.632 0.924 1.759; N 0.920 0.335 2.880; N 1.318 1.246 3.769; H 1.717 4.398 3.045; H 2.100 3.630 4.539; N -2.601 0.302 2.237; C -2.397 -0.950 1.694; N -1.341 -1.272 0.926; N -1.556 -2.534 0.531; N -2.684 -2.950 1.015; N -3.245 -1.981 1.756; H -3.449 0.374 2.812; H -1.790 0.672 2.731; O -0.409 -0.832 -1.889; O 1.572 -1.448 0.058; O 1.192 1.413 -1.077; O -1.623 1.396 -0.188; H -0.337 -0.132 -2.574; H -1.302 -1.227 -2.036; H 1.699 -1.794 0.979; H 1.269 -2.245 -0.447; H 2.067 0.991 -1.292; H 1.403 2.161 -0.495; H -1.319 2.342 -0.152; H -2.184 1.274 0.613; O 3.144 3.457 6.237; H 2.862 2.519 6.372; H 2.725 3.950 6.958; O 1.654 -2.304 2.640; H 1.298 -1.411 2.890; H 0.905 -2.912 2.735; O -3.051 1.118 -2.539; H -3.120 0.144 -2.622; H -2.636 1.238 -1.654; O -2.901 -1.733 -2.617; H -3.413 -2.424 -2.124; H -2.832 -2.067 -3.524; O -4.280 -3.652 -1.195; H -4.124 -4.539 -1.556; H -3.767 -3.625 -0.354; O -0.385 1.475 -3.484; H 0.100 1.775 -2.691; H -1.336 1.505 -3.236; O 3.384 -0.092 -1.469; H 4.182 0.197 -1.000; H 2.923 -0.708 -0.851; O 0.455 -3.737 -0.951; H -0.353 -3.405 -0.478; H 0.235 -3.682 -1.893; O -5.091 0.523 3.912; H -5.395 -0.383 3.661; H -5.727 1.124 3.497; O -5.614 -2.075 3.153; H -6.339 -2.169 2.517; H -4.779 -2.103 2.605; O 2.338 0.819 6.282; H 1.914 0.907 5.381; H 1.607 0.632 6.891; O -0.651 3.881 0.201; H -0.108 4.230 -0.523; H -0.014 3.423 0.812"}, {"species": "[Ni(CH₂N₅)₂(OH)(H₂O)₃]⁻", "spin": "triplet", "spins_tried": ["triplet", "singlet"], "ωB97M-V_⟨S²⟩": 2.004, "coordination_number": 6, "shape": "octahedral", "opposite_each_other": ["H₂O and H₂O", "H₂O and OH", "ring N (like atom 1) of CH₂N₅ and ring N (like atom 1) of CH₂N₅"], "bonds_to_the_centre": [{"donor": "ring N (like atom 1) of CH₂N₅", "B3LYP-D4_lengths_Å": [2.051, 2.058], "ωB97M-V_bond_orders": [0.23, 0.23]}, {"donor": "OH", "B3LYP-D4_lengths_Å": [2.052], "ωB97M-V_bond_orders": [0.23]}, {"donor": "H₂O", "B3LYP-D4_lengths_Å": [2.149, 2.176, 2.249], "ωB97M-V_bond_orders": [0.15, 0.13, 0.11]}], "ωB97M-V_charges_e": {"Ni": 1.34, "CH₂N₅, on average": -0.84, "H₂O, on average": 0.01, "OH": -0.7}, "ωB97M-V_spin_on_the_centre": 1.75, "most_positive_proton": {"on": "O", "ωB97M-V_charge_e": 0.421, "B3LYP-D4_bond_length_Å": 0.97}, "ωB97M-V_levels_eV": {"highest filled": -8.47, "lowest empty": 0.801}, "ωB97M-V_dipole_D": 5.93, "ωB97M-V_SMD_solvation_energy_kJ_per_mol": -276.2, "B3LYP-D4_zero_point_energy_kJ_per_mol": 510.0, "symmetry_number": 2, "searched": {"relaxations by the learned potential": 1232, "constitutions ranked by DFT": 128, "forms that DFT began to relax": 36}, "other_forms": [{"form": "[Ni(CH₂N₅)₂(OH)(H₂O)₂]⁻", "spin": "triplet", "shape": "square pyramidal", "donors": {"ring N (like atom 2) of CH₂N₅": 1, "ring N (like atom 1) of CH₂N₅": 1, "OH": 1, "H₂O": 2}, "free_energy_above_it_with_no_outer_waters_kJ_per_mol": {"ωB97M-V": 0.4, "PBE0-D3(BJ)": -1.6, "r²SCAN-D4": 2.1, "LC-ωPBE-D3(BJ)": -5.4}}, {"form": "[Ni(CH₂N₅)₂(OH)(H₂O)]⁻", "spin": "singlet", "shape": "square planar", "donors": {"ring N (like atom 2) of CH₂N₅": 1, "ring N (like atom 1) of CH₂N₅": 1, "H₂O": 1, "OH": 1}, "free_energy_above_it_with_no_outer_waters_kJ_per_mol": {"ωB97M-V": 34.5, "PBE0-D3(BJ)": 32.3, "r²SCAN-D4": 18.9, "LC-ωPBE-D3(BJ)": 3.5}}], "B3LYP-D4_harmonic_wavenumbers_cm⁻¹": "31 36 45 52 102 115 124 146 160 164 168 190 191 197 208 218 222 259 277 286 315 320 343 348 353 376 396 406 452 459 495 513 524 530 593 642 686 712 714 759 762 778 783 810 836 867 1053 1054 1110 1125 1130 1135 1160 1166 1202 1203 1325 1328 1485 1486 1544 1548 1578 1579 1580 1618 1620 3124 3329 3401 3438 3499 3620 3635 3800 3803 3805 3814", "B3LYP-D4_atoms_Å": "Ni 0.000 0.000 0.000; N -1.004 -3.143 1.236; C -1.256 -2.041 2.007; N -1.844 -2.037 3.214; N -1.822 -0.749 3.613; N -1.255 -0.014 2.708; N -0.884 -0.795 1.671; H -1.622 -3.934 1.392; H -0.811 -2.911 0.252; N -0.651 2.299 -2.722; C 0.616 1.815 -2.521; N 0.968 0.988 -1.524; N 2.303 0.826 -1.646; N 2.726 1.513 -2.662; N 1.695 2.154 -3.244; H -0.845 2.617 -3.668; H -1.393 1.742 -2.301; O 0.062 1.817 1.196; O -0.431 -1.665 -1.120; O 1.966 -0.600 0.629; O -2.013 0.358 -0.936; H -0.402 2.556 0.773; H -0.494 1.547 1.965; H 0.115 -1.667 -1.918; H 2.234 -0.175 1.458; H 2.503 -0.169 -0.080; H -2.724 0.223 -0.290; H -1.734 -0.557 -1.237", "its_clusters_with_outer_waters": [{"hydrogen_bonds_given_to_the_outer_waters": 7, "hydrogen_bonds_taken_from_them": 8, "ωB97M-V_charge_on_them_e": -0.25, "B3LYP-D4_bonds_to_the_centre_Å": {"ring N (like atom 1) of CH₂N₅": [2.087, 2.101], "OH": [2.056], "H₂O": [2.154, 2.164, 2.166]}, "ωB97M-V_chemical_potential_less_that_with_no_outer_waters_kJ_per_mol": -36.6}], "the_first_cluster's_B3LYP-D4_atoms_Å": "Ni 0.000 0.000 0.000; N 0.315 -3.010 1.615; C -0.506 -2.105 2.217; N -1.056 -2.217 3.438; N -1.753 -1.080 3.619; N -1.627 -0.319 2.579; N -0.843 -0.920 1.673; H 0.232 -3.968 1.944; H 0.369 -2.874 0.594; N -0.392 2.895 -2.069; C 0.490 1.912 -2.470; N 0.830 0.843 -1.736; N 1.759 0.196 -2.467; N 1.983 0.846 -3.566; N 1.201 1.937 -3.606; H -0.738 3.480 -2.839; H -1.155 2.517 -1.507; O -0.071 1.858 1.088; O -0.005 -1.840 -0.918; O 1.973 -0.274 0.850; O -1.942 0.560 -0.771; H 0.497 2.580 0.749; H 0.162 1.769 2.046; H 0.573 -1.790 -1.692; H 1.968 -0.499 1.806; H 2.448 0.598 0.794; H -2.518 0.899 -0.045; H -2.343 -0.290 -1.077; O 5.090 0.938 -1.225; H 4.637 0.058 -1.217; H 4.968 1.266 -2.129; O 0.930 3.733 -5.644; H 0.741 3.239 -6.456; H 1.079 3.035 -4.938; O 1.389 3.914 -0.157; H 1.241 4.805 0.194; H 0.727 3.786 -0.884; O -3.347 1.491 1.434; H -3.066 2.407 1.581; H -2.727 0.939 1.983; O -2.462 -1.969 -1.628; H -1.465 -2.003 -1.366; H -2.917 -2.537 -0.989; O -0.748 -4.178 5.353; H -0.852 -3.461 4.667; H 0.046 -3.930 5.849; O 2.077 -0.711 3.606; H 2.967 -0.773 3.985; H 1.577 -1.441 4.006; O 3.337 2.040 0.623; H 2.748 2.730 0.254; H 3.963 1.786 -0.094; O -1.448 1.013 5.485; H -1.132 0.740 6.359; H -1.660 0.174 5.013; O -1.304 4.676 -4.341; H -2.095 4.305 -4.759; H -0.552 4.370 -4.906; O 0.671 1.705 3.725; H -0.070 1.528 4.347; H 1.202 0.879 3.743; O 3.587 -1.400 -1.132; H 2.935 -0.969 -1.743; H 3.156 -1.228 -0.267"}], "run_times": ["a search by a learned potential (OrbMol-v2, with a cheap continuum), with single points by B3LYP-D4 in C-PCM water in PySCF, 2 runs (29 atoms): 1,323 to 1,691 s each on 16 vCPUs (AMD EPYC, Intel Xeon).", "relaxation of the likeliest forms by B3LYP-D4 in C-PCM water, in PySCF, 8 runs (25 to 29 atoms): 615 to 2,658 s each on 16 vCPUs (AMD EPYC, Intel Xeon).", "a search by a learned potential (OrbMol-v2, with a cheap continuum), with single points and forces by B3LYP-D4 in C-PCM water in PySCF, 6 runs (28 to 29 atoms): 1,978 to 2,179 s each on 16 vCPUs (AMD EPYC, Intel Xeon).", "relaxation of the likeliest forms by B3LYP-D4 in C-PCM water, in PySCF, 2 runs (23 atoms): 704 to 1,021 s each on 8 vCPUs (Intel Xeon).", "a search by a learned potential (OrbMol-v2, with a cheap continuum), with single points by B3LYP-D4 in C-PCM water in PySCF (3 atoms): 18 s on 8 vCPUs (AMD EPYC).", "relaxation of the likeliest forms by B3LYP-D4 in C-PCM water, in PySCF (3 atoms): 17 s on 4 vCPUs (AMD EPYC).", "vibrations by B3LYP-D4 in C-PCM water, in PySCF (3 atoms): 5 s on 4 vCPUs (AMD EPYC).", "def2-TZVPD single points in PySCF, in four functionals in SMD water, and in ωB97M-V also in C-PCM and a vacuum (3 atoms): 11 s on 4 vCPUs (AMD EPYC).", "def2-TZVPD single points in PySCF, in four functionals in SMD water, and in ωB97M-V also in C-PCM and a vacuum, 29 runs (22 to 29 atoms): 612 to 2,127 s each on 8 vCPUs (AMD EPYC, Intel Xeon).", "vibrations by B3LYP-D4 in C-PCM water, in PySCF, 4 runs (25 to 29 atoms): 1,088 to 1,668 s each on 32 vCPUs (AMD EPYC, Intel Xeon).", "a search of outer waters by a learned potential (OrbMol-v2, with a cheap continuum), 3 runs (64 to 65 atoms): 1,534 to 2,083 s each on 32 vCPUs (AMD EPYC).", "relaxation with outer waters by B3LYP-D4 in C-PCM water, in PySCF, 4 runs (64 to 65 atoms): 1,858 to 2,767 s each on 32 vCPUs (AMD EPYC, Intel Xeon).", "def2-TZVPD single points in PySCF, in three functionals in SMD water, 2 runs (65 atoms): 1,247 to 1,363 s each on 60 vCPUs (AMD EPYC, Intel Xeon).", "vibrations with outer waters by B3LYP-D4 in C-PCM water, in PySCF, 14 runs (64 to 65 atoms): 2,759 to 6,110 s each on 32 vCPUs (AMD EPYC, Intel Xeon).", "a search by a learned potential (OrbMol-v2, with a cheap continuum and a closed-shell stand-in for the centre), with single points and forces by B3LYP-D4 in C-PCM water in PySCF, 2 runs (28 atoms): 2,277 to 2,330 s each on 16 vCPUs (AMD EPYC).", "vibrations by B3LYP-D4 in C-PCM water, in PySCF (22 atoms): 963 s on 16 vCPUs (Intel Xeon).", "a search of outer waters by a learned potential (OrbMol-v2, with a cheap continuum), with a closed-shell stand-in for the centre (64 atoms): 1,534 s on 32 vCPUs (Intel Xeon).", "def2-TZVPD single points in PySCF, in three functionals in SMD water (64 atoms): 1,980 s on 32 vCPUs (AMD EPYC)."]}